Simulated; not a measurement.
{"formula": "Ge2SiAs3", "space_group": "C2/m", "property": "lattice thermal conductivity", "of": {"temperature_K": 600}, "method": {"name": "the phonons' Boltzmann equation with three-phonon, four-phonon and isotope scattering, and wave-like tunnelling between branches, on forces from r²SCAN+rVV10", "program": "The DFT code, phono3py 4.13 and FourPhonon 1.3, with our own scripts for the force constants", "known_error": "In our test of r²SCAN+rVV10 near 300 K on 14 crystals of layers or chains, and none of molecules, it was typically a factor of 1.4 from the measured value, and mostly too high."}, "notes": ["Ge and Si are ordered here on sites with like surroundings, over which a real sample may mix them at random. The conductivity is the ordered model's. Scattering by disorder is left out, so the disordered alloy's may be several times lower, above all where it mixes unlike masses.", "The conductivity is a mean over directions, for the perfect lattice as it is at 0 K, whether or not that survives to this temperature.", "The force constants were fitted to the forces in 118 randomly displaced supercells, with Born charges found by perturbation theory with r²SCAN.", "Across weak bonds the value is the least sure: in three layered crystals, other random supercells moved it by 11 to 24%, and the ratio of the best direction to the worst by up to 37%.", "The strongest bonds set the cubic forces' share, which says little of a loosely held atom.", "The carriers' medians are weighted by the heat that each mode carries, and that of the free path needn't be the product of the other two. These medians follow whichever modes still carry the heat, so more scattering can raise them.", "The carriers' speed along a direction is only its part that way, and the figures that name no direction are of the mean.", "Branches are counted from the lowest at each wavevector.", "The phonons' mesh has 714 wavevectors, and a listed mode's share of the heat is that of all its equivalent wavevectors together. The modes nearest Γ also stand for the longer waves that the mesh misses, so their shares, and those of the lowest frequencies, depend on the mesh.", "Tunnelling between branches is in the conductivity, and is left out of the shares of the heat and of the medians.", "The grains' walls are taken to scatter every phonon. The values by axis within one grain include tunnelling.", "An element's sites are numbered in the order in which the structure lists them.", "Wavevectors q are in the reciprocal axes of the conventional cell."], "caution": "The crystal's structure or ground state is in some doubt; see the notes after the results.", "structure": {"cell": {"a": 16.115, "b": 3.741, "c": 9.607, "beta": 104.11}, "sites": [["Ge", "4i", 0.0685, 0, 0.0895], ["Ge", "4i", 0.2598, 0, 0.7049], ["Si", "4i", 0.371, 0, 0.5799], ["As", "4i", 0.0385, 0, 0.3313], ["As", "4i", 0.3406, 0, 0.3256], ["As", "4i", 0.3428, 0, 0.9547]], "relaxed_in": "r²SCAN+rVV10", "starting_structure": "a calculated one, made by putting other elements into a structure from the Materials Project or the Crystallography Open Database and relaxing it with the learned potential PET-OMat"}, "values": {"conductivity_W_per_m_K": 7.8, "conductivity_by_axis_W_per_m_K": {"a": 2.7, "b": 16, "c": 3.6}, "principal_conductivities_W_per_m_K": [1.1, 6.5, 16], "isotopically_pure_conductivity_W_per_m_K": 8.0, "conductivity_in_100_nm_grains_W_per_m_K": 4.6, "conductivity_by_axis_within_one_100_nm_grain_W_per_m_K": {"a": 1.4, "b": 9.8, "c": 2.0}, "frequency_below_which_heat_is_carried_in_100_nm_grains_cm-1": {"50%": 64, "90%": 121}, "percent_of_heat_by_the_lowest_three_branches_in_100_nm_grains": 48, "lattice_thermal_diffusivity_mm2_per_s": 4.5, "isochoric_heat_capacity_MJ_per_m3_K": 1.73, "heat_carriers": {"median_free_path_nm": 55, "median_speed_km_per_s": 2.2, "median_lifetime_ps": 22, "percent_of_heat_capacity_that_carries_half_the_heat": 1.7}, "heat_carriers_along_the_best_direction": {"median_speed_km_per_s": 2.0, "median_lifetime_ps": 19, "percent_of_heat_capacity_that_carries_half_the_heat": 1.8}, "heat_carriers_along_the_worst_direction": {"median_speed_km_per_s": 0.81, "median_lifetime_ps": 34, "percent_of_heat_capacity_that_carries_half_the_heat": 0.34}, "frequency_below_which_heat_is_carried_cm-1": {"50%": 52, "90%": 111}, "percent_of_heat_by_frequency_cm-1": {"0 to 20": 7, "20 to 40": 31, "40 to 60": 20, "60 to 80": 16, "80 to 100": 11, "100 to 120": 8, "120 to 140": 4, "over 140": 3}, "percent_of_heat_by_branch": {"1": 13, "2": 22, "3": 25, "4": 10, "5": 5, "6": 3, "7 to 36": 21}, "modes_that_carry_the_most_heat": [{"branch": 3, "at": "q = (0, 1/17, 1/7)", "equivalent_wavevectors": 4, "frequency_cm-1": 33, "speed_km_per_s": 4.8, "lifetime_ps": 84, "percent_of_heat": 3.2}, {"branch": 3, "at": "q = (0, 1/17, 0)", "equivalent_wavevectors": 2, "frequency_cm-1": 28, "speed_km_per_s": 5.1, "lifetime_ps": 110, "percent_of_heat": 2.7}, {"branch": 3, "at": "q = (1/3, 0, 0)", "equivalent_wavevectors": 2, "frequency_cm-1": 26, "speed_km_per_s": 3.9, "lifetime_ps": 99, "percent_of_heat": 1.9}, {"branch": 3, "at": "q = (0, 0, 1/7)", "equivalent_wavevectors": 2, "frequency_cm-1": 23, "speed_km_per_s": 4.6, "lifetime_ps": 100, "percent_of_heat": 1.9}, {"branch": 2, "at": "q = (1/3, 1/17, 0)", "equivalent_wavevectors": 4, "frequency_cm-1": 22, "speed_km_per_s": 2.7, "lifetime_ps": 120, "percent_of_heat": 1.8}, {"branch": 2, "at": "q = (0, 0, 1/7)", "equivalent_wavevectors": 2, "frequency_cm-1": 11, "speed_km_per_s": 2.6, "lifetime_ps": 280, "percent_of_heat": 1.7}, {"branch": 3, "at": "q = (1/3, 1/17, 0)", "equivalent_wavevectors": 4, "frequency_cm-1": 39, "speed_km_per_s": 4.5, "lifetime_ps": 41, "percent_of_heat": 1.6}, {"branch": 3, "at": "q = (1/3, 1/17, −1/7)", "equivalent_wavevectors": 4, "frequency_cm-1": 33, "speed_km_per_s": 4.5, "lifetime_ps": 41, "percent_of_heat": 1.6}], "heat_capacity_weighted_anharmonic_linewidth_percent_of_frequency": 1.0, "cubic_forces_at_classical_thermal_displacements_percent_of_harmonic": 21, "four_phonon_percent_of_heat_carrying_phonons_scattering": 12, "tunnelling_percent_of_conductivity": 1}, "ground_state": {"method": "r²SCAN+rVV10", "program": "dft", "energy_above_hull_meV_per_atom": 4, "magnetic_order": "none"}, "notes_on_the_results": {"notes": ["The direction of the lowest principal value lies 33° from a.", "The conductivity would be 17% higher without four-phonon scattering, and 10% lower in the relaxation-time approximation.", "Our own correction for the longest sound waves, which phono3py's mesh samples poorly, gives 9% of the conductivity.", "By the fitted force constants, the lowest optical mode at Γ is 59 cm⁻¹, with 59% of its kinetic energy on As (25% on As1 and 17% on As2) and 34% on Ge (21% on Ge2 and 13% on Ge1); and the lowest mode of the waves that double the cell, at q = (0, 0, 1/2), is 20 cm⁻¹, with 60% of its kinetic energy on As (32% on As3 and 18% on As1) and 38% on Ge (31% on Ge1). Under 40 cm⁻¹ the fit can be off by tens of cm⁻¹, and can hide a weak instability. A mode can be low because its atoms are heavy, so these shares needn't show which atom is held most loosely.", "A separate calculation of its harmonic spectrum, by frozen waves, found no imaginary mode at its own wavevectors.", "The remaining notes are on the crystal's structure and ground state.", "At its size, the gap in r²SCAN+rVV10 is typically 20 to 40% too narrow, by our tests, and can be under half the real one."]}, "run_times": {"this_property": ["Drawing of randomly displaced supercells: 2 s on 4 vCPUs (AMD EPYC).", "r²SCAN+rVV10 single point, 122 runs: from 7 s (36 atoms, 2×2×2 k-mesh) to 34 s (60 atoms, 18 k-points) on 16 vCPUs (AMD EPYC), summing to 29 min.", "r²SCAN DFPT permittivity and Born charges with their ground state (12 atoms, 96 k-points, 432-point k-mesh for the density and further k-points of its own for the field's response): 2.2 min on 16 vCPUs (AMD EPYC).", "phono3py and FourPhonon, phonon Boltzmann transport with three-phonon scattering and randomly sampled four-phonon processes, after a fit of force constants to given forces (12 atoms, 714 three-phonon q-points): 5.2 min on 16 vCPUs (AMD EPYC).", "Together these used 9.7 vCPU-hours."]}}